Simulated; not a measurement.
{"formula": "Mg2Ti3O8", "space_group": "P6_3mc", "property": "point defect", "of": {"defect": "Mg on Ti's site"}, "method": {"name": "r²SCAN supercell at one k-point, searched from several starting structures in PBEsol, relaxed in VASP, given its energies by single points in our DFT code, corrected for its size, and set against HSE06's band edges", "program": "VASP 6.6.1 for the supercells' structures, with our DFT code for their energies, our DFT code for the band edges and the permittivity, and pydefect 0.10.1 for the correction", "known_error": "This sort of defect wasn't checked systematically, but donors' levels deeper than 0.1 eV were 0.4 eV from measured ones on average, and anion vacancies' 0.6 eV, and localised holes were up to 0.8 eV too deep; formation energies were 0.5 eV off for Schottky and Frenkel pairs, nearly all in halides, and a like calculation of neutral oxygen vacancies was 0.8 eV off. All those tests but the oxygen vacancies' had VASP's energies for the supercells, and not our DFT code's. The cells weren't relaxed again in our DFT code, which would usually change the energies only slightly. A capture's relaxation and emission peak are more sensitive to that."}, "notes": ["Charges from +2 to −2 were calculated, in a supercell of 78 atoms whose images lie 10.2 Å apart. There, at one mean-value k-point, away from Γ, VASP relaxed 17 defect structures with PBEsol, and then, with r²SCAN, the best at each charge that the defect held. A relaxation stops, often at its first step in the second functional, once it is predicted to gain under 4 meV more in the first or 8 meV in the second, and that gain is counted. One that runs out of steps may have up to 50 meV left. The size correction (after Kumagai and Oba) uses a static permittivity of 8 to 83 by axis.", "Each charge's spin was chosen at a k-point that splits degenerate levels, and in PBEsol unless another came close there, so a higher one may be the true one. Only the nearest neighbours are listed, so longer bonds may be left out. In such a compound of Ti, HSE06's gap may be too wide as well as too narrow, and the levels' depths err with it. The edges' error also passes into the formation energies of charged states, and of those with a shallow or localised carrier.", "The remaining notes are on the crystal's structure and ground state.", "In a wide-gap oxide of Ti, V, Nb, Ta, Mo or W, the gap in r²SCAN is typically 0 to 15% below the measured edge of absorption, by our tests."], "caution": "Some of these results are doubtful; see the notes after them.", "values": {"host_band_gap_eV": 4.39, "stable_charges": null, "transition_levels": [{"charges": "0/-1", "above_valence_band_eV": null, "below_conduction_band_eV": null}, {"charges": "-1/-2", "above_valence_band_eV": null, "below_conduction_band_eV": null}], "formation_energy_with_fermi_level_at_valence_band_top_eV": {"0": null, "-1": 4.33, "-2": 6.01}, "formation_energy_with_fermi_level_in_mid_gap_eV": 1.62, "growth_for_these_energies": {"favours_the_defect": "most", "chemical_potentials_from_elements_at_0_K_eV": {"Mg": -5.11, "Ti": -7.79}, "in_equilibrium_with": ["the phases into which the crystal would decompose, in its place", "O₂ gas at 1000 K and 1 bar", "solid MgTi₂O₅ from the Materials Project", "solid MgTiO₃ from the Materials Project"]}, "opposite_growth": {"chemical_potentials_from_elements_at_0_K_eV": {"Mg": -2.37, "Ti": -2.31}, "in_equilibrium_with": ["the phases into which the crystal would decompose, in its place", "solid MgTi₂O₅ from the Materials Project", "solid Mg₁₁Ti₂₅O₆₀ from the Materials Project"], "adds_to_formation_energy_eV": 2.75}, "unpaired_electrons": {"0": null, "-1": 1, "-2": 0}, "capture_of_a_carrier": {"charge_before": -1, "captures": "electron", "zero_phonon_line_eV": 2.71, "relaxation_energy_eV": 1.37, "mean_phonon_energy_meV": 57, "huang_rhys_factor": 24.2, "classical_barrier_to_nonradiative_capture_eV": 0.33, "emission_peak_if_radiative_eV": 1.34, "emission_width_at_300_K_eV": 0.73}}, "structure": {"cell": {"a": 5.915, "c": 9.341}, "sites": [["Mg", "2b", "1/3", "2/3", 0], ["Mg", "2b", "1/3", "2/3", 0.3931], ["Ti", "6c", 0.1628, 0.8372, 0.6726], ["O", "2a", 0, 0, 0.0649], ["O", "2b", "1/3", "2/3", 0.7856], ["O", "6c", 0.1634, 0.8366, 0.2713], ["O", "6c", 0.4811, 0.5189, 0.5503]], "relaxed_in": "r²SCAN", "starting_structure": "a calculated one from the Materials Project"}, "ground_state": {"method": "r²SCAN", "program": "our DFT code", "energy_above_hull_meV_per_atom": 48, "magnetic_order": "none"}, "notes_on_the_results": {"notes": ["Aligned by the mean electrostatic potential, HSE06's valence-band top lies 0.69 eV below r²SCAN's, and its conduction-band bottom 0.55 eV above r²SCAN's, whose gap is 3.15 eV with the supercell's settings. Unless it is said below, a deep level stays put while those edges move, so its depth changes by that edge's shift.", "The formation energies and levels are from single points in our DFT code with r²SCAN, at the same k-point, on the structures that VASP relaxed: the perfect cell's and the defect's at charges of +2, +1, 0, −1 and −2, and also as the trapped hole distorts it. The elements' energies are our DFT code's too, as the chemical potentials are. The structures, the spins, the orbitals that decide which states count and the relaxation that follows a capture are VASP's. So are r²SCAN's own gap and band edges above, and the energy by which the perfect crystal traps a carrier, which therefore compares only roughly with the energies here.", "The level (0/−1) isn't settled, since if the localised hole comes out too deep, it comes out too near the valence band. At the level (−1/−2) the hole is localised on a single O (one with 2 Mg and 1 Ti neighbours). Its energy is taken from the orbital that it empties, in the distorted cell with that orbital filled, since r²SCAN would spread it out, and moves with the valence-band top from r²SCAN to HSE06.", "At a charge of −2, it has 6 O at 2.05 to 2.09 Å, where Ti had 6 O at 1.91 to 2.04 Å. At a charge of 0, with two unpaired electrons and 72% of the atoms' spin on two O, it has 6 O at 2.01 to 2.10 Å, where Ti had 6 O at 1.91 to 2.04 Å. At a charge of +1, with one unpaired electron and 57% of the atoms' spin on one O, it has 6 O at 1.89 to 2.15 Å, where Ti had 6 O at 1.91 to 2.04 Å, and lies 0.4 Å off the site, and one O atom has moved 0.7 Å off its site, and two O have formed a bond of 1.50 Å. At a charge of −1 the defect has the localised hole. 76% of its orbital is on one O, with 7% on another O nearby. The first O's bond to Ti, of 1.81 Å, lengthens by 0.25 Å, and its 2 bonds to Mg, of 2.00 to 2.05 Å, lengthen by between 0.01 and 0.05 Å.", "These energies put the crystal 48 meV per atom above its competing phases of other formulas, so it is taken as level with them, which narrows the chemical potentials' range or fixes them.", "At a charge of −1 the defect can capture an electron from the conduction-band bottom, which frees 2.71 eV. The atoms then move, by 2.2 amu^½ Å in mass-weighted distance, and give 1.37 eV to phonons, so the emission peaks at 1.34 eV. Of that relaxation, 0.41 eV is the correction for the cell's size, mostly for the ions' polarisation beyond it. The motion and its forces are only those within the cell. By the forces that set off that motion, the phonons' mean energy is 57 meV, and so the Huang–Rhys factor is 24. That makes the band 0.66 eV wide at half its height in the cold, and 0.73 eV at 300 K. The two states' parabolas cross 0.33 eV up, which is the classical barrier to capture without light. Any error in HSE06's gap passes into these energies. Stiff modes rule the phonons' mean energy, so the Huang–Rhys factor is a lower bound. The electron is taken from its band's edge, though by this method it first traps itself in this crystal, by 0.52 eV, which would lower the zero-phonon line by as much. In our tests in GaN, this method's emission peaks were 0.15 to 0.9 eV too low.", "At a charge of +1, but for the move of the valence-band top to HSE06's, holes are bound hardly more deeply than in the perfect crystal, if at all, and may lie on the host. So that charge isn't counted. By this method a hole also traps itself in the perfect crystal, by 0.96 eV, so no more than the rest of its depth binds it to the defect. Whether a charge more positive than 0 is stable isn't known, since that turns on an energy that this method can't give.", "O₂ is taken as no richer than at 1000 K and 1 bar, and all else is at 0 K. With the Fermi level near enough to the conduction-band bottom its energy is below zero, so it would form until it had pushed the Fermi level back.", "With two or more holes, this defect may have a lower structure than the search found, since two O atoms can then bond, and not every pair was tried. So the values that this is likeliest to change aren't given, and the others are for the structures that were found.", "The remaining notes are on the crystal's structure and ground state.", "Learned potentials relaxed some other structures of this formula and put them higher, and DFT didn't calculate them, so one may still be lower."]}, "run_times": {"this_property": ["Our DFT code, r²SCAN single point (26 atoms, 48 k-points): 7 s on 4 vCPUs (Intel Xeon 6975P-C).", "Our DFT code, HSE06 single point with band energies (26 atoms, 32 k-points, bands at 1 k-point): 62 s on 16 vCPUs (AMD EPYC).", "Our DFT code, r²SCAN single point with band energies (26 atoms, 75 k-points, bands at 4 k-points): 15 s on 4 vCPUs (Intel Xeon 6975P-C).", "Our DFT code, r²SCAN DFPT Γ-point phonons, permittivity and Born charges with their ground state (26 atoms, 48 k-points, further k-points of its own for the field's response): 72 s on 16 vCPUs (AMD EPYC).", "pydefect, finite-size charge corrections, 26 runs: 2 to 4 s each on 4 vCPUs, summing to 65 s.", "Our DFT code, r²SCAN single point, 7 runs (78 atoms, 1 k-point): from 28 s (charged cell) to 80 s (spin-polarised) on 4 vCPUs (Intel Xeon), summing to 6.1 min.", "Our DFT code, r²SCAN single point with band energies (26 atoms, 75 k-points, bands at 13 k-points): 15 s on 4 vCPUs (Intel Xeon).", "Its runs, timed or not, include those on the perfect crystal, and any on an element, but not those behind its hull of competing phases."]}}